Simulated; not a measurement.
{"formula": "Ge5Te6", "space_group": "R-3m", "property": "relaxed structure and formation energy", "method": {"name": "r²SCAN+rVV10", "program": "dft", "known_error": "On layered crystals in our tests, it missed measured formation enthalpies by 0.08 eV per atom and volumes by 1.9% on average. Its competing phases and elements may have used any of our builds. Put on one zero, their energies agreed within 0.13 meV per atom in nine of ten, but about one magnetic run in fifty ended in another state."}, "notes": ["The values with spin–orbit coupling rest on a further run, with no atom moved. All the others leave it out.", "The hull is built from a list of measured and predicted phases of these elements, in the same method. Most of those were relaxed by a learned potential and then loosely by DFT, which in a few left the potential's cell as it was.", "The states at the Fermi level are averaged over about 0.1 eV.", "A label such as Ge1 counts that element's sites, in the structure's order.", "The formation energy is relative to diamond Ge and trigonal Te."], "values": {"formation_energy_eV_per_atom": -0.038, "energy_above_hull_meV_per_atom": 24, "cohesive_energy_eV_per_atom": 3.25, "band_gap_eV": 0.0, "states_at_fermi_level_per_eV_per_atom": 0.5, "unenhanced_sommerfeld_coefficient_mJ_per_K2_per_mol_of_atoms": 1.18, "density_g_per_cm3": 6.31, "volume_Å3_per_atom": 27.01, "magnetic_order": "none", "formation_energy_with_spin_orbit_eV_per_atom": -0.037, "band_gap_with_spin_orbit_eV": 0.0, "states_at_fermi_level_with_spin_orbit_per_eV_per_atom": 0.46, "dimensions_of_bonding": 2, "is_polar": false, "nearest_neighbours_Å": {"Ge–Te": 2.78}, "neighbours": {"Ge1": "6 Te at 2.91 Å [GeTe₆ octahedron]", "Ge2": "6 Te (3 at 2.83 and 3 at 3.02 Å) [GeTe₆ octahedron, angles 85 to 92°]", "Ge3": "6 Te (3 at 2.78 and 3 at 3.17 Å)", "Te1": "6 Ge (3 at 2.83 and 3 at 3.17 Å)", "Te2": "3 Ge at 2.78 Å", "Te3": "6 Ge (3 at 2.91 and 3 at 3.02 Å)"}, "lowest_mixture_of_other_formulas": [{"formula": "GeTe", "space_group": "R-3m", "share_of_atoms": 0.909, "formation_energy_eV_per_atom": -0.069, "structure_is_from": "Alexandria"}, {"formula": "Te", "share_of_atoms": 0.091}], "energy_above_that_mixture_meV_per_atom": 24}, "structure": {"cell": {"a": 4.071, "c": 62.093}, "sites": [["Ge", "3a", 0, 0, 0], ["Ge", "6c", 0, 0, 0.2754], ["Ge", "6c", 0, 0, 0.451], ["Te", "6c", 0, 0, 0.0833], ["Te", "6c", 0, 0, 0.1918], ["Te", "6c", 0, 0, 0.3609]], "relaxed_in": "r²SCAN+rVV10", "before_relaxation": {"source": "a calculated one, made by putting other elements into a structure from the Materials Project or the Crystallography Open Database and relaxing it with the learned potential PET-OMat", "space_group": "R-3m", "cell": {"a": 4.156, "c": 60.915}, "sites": [["Ge", "3a", 0, 0, 0], ["Ge", "6c", 0, 0, 0.2743], ["Ge", "6c", 0, 0, 0.4528], ["Te", "6c", 0, 0, 0.0851], ["Te", "6c", 0, 0, 0.1891], ["Te", "6c", 0, 0, 0.3616]]}}, "notes_on_the_results": {"notes": ["DFT reaches this structure both by itself and after a learned potential has taken the relaxation's first steps. No distortion of lower symmetry was looked for, except any that an order of spins or orbitals brings, so the crystal may be unstable against one.", "Through their 6 Te, Ge1 and Ge2 each share edges with 12 Ge, and corners with 6 Ge (Ge–Te–Ge 172 to 177°). Through its 6 Te, Ge3 shares edges with 9 Ge, and corners with 3 Ge (Ge–Te–Ge 172°).", "The strongest bonds, judged by their lengths, form layers, and the shortest contact between those is Te–Te at 3.91 Å.", "Another structure of this formula, one from Alexandria in space group C2/m, whose strongest bonds, judged by their lengths, form a three-dimensional network, lies 31 meV per atom above the crystal.", "No lower state came from starting with parallel or opposed spins."]}, "run_times": {"relaxation_and_ground_state": ["The learned potential PET-MAD, first guess at the structure, which DFT may not use (11 atoms): 13 s on 4 vCPUs (AMD EPYC).", "r²SCAN+rVV10 single point, 4 runs (11 atoms): from 9 s (169 k-points, light settings) to 13 s (49 k-points, spin-polarised) on 4 vCPUs (AMD EPYC), summing to 45 s.", "r²SCAN+rVV10 single point, 7 runs (spin-polarised, light settings): from 6 s (11 atoms, 169 k-points) to 14 s (22 atoms, 100 k-points) on 16 vCPUs (AMD EPYC), summing to 64 s.", "r²SCAN+rVV10 relaxation, 3 runs (11 atoms): from 16 s (361 k-points, 5 steps) to 29 s (169 k-points, 13 steps) on 16 vCPUs (AMD EPYC), summing to 66 s.", "r²SCAN+rVV10 relaxation (11 atoms, 49 k-points, 5 steps): 11 s on 4 vCPUs (AMD EPYC).", "r²SCAN+rVV10 single point with band energies (11 atoms, 196 k-points, bands at 111 k-points): 12 s on 16 vCPUs (AMD EPYC).", "r²SCAN+rVV10 single point with density of states (11 atoms, 100 k-points, 800-point k-mesh for the density of states): 10 s on 16 vCPUs (AMD EPYC).", "r²SCAN+rVV10+SOC single point with density of states (11 atoms, 100 k-points, 800-point k-mesh for the density of states): 24 s on 16 vCPUs (AMD EPYC).", "Together these used 52 vCPU-minutes."]}}